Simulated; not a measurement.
{"series": "Ions by the loss of CO from IrCl(CO)ₙ, in the gas", "what_changes": "the number of CO ligands, n", "about": "These values are gathered from the members' own records, and the series may have further members that aren't given here. A pair of members is compared in the methods that have both. The methods disagree on it if two put it in opposite orders, each by more than any stated margin, and it's otherwise too close to tell if one is within that margin. Signs are counted likewise. A percentage is null where the mean size is within the margin. Agreement between methods doesn't show that they're right.", "quantities": [{"quantity": "the threshold at 0 K of dissociative ionisation, in eV", "methods_and_checks": ["A threshold is the least energy that an electron has to bring for the parts at rest, with no barrier or resonance calculated, and a negative one means that the step gives out energy. Single points in PySCF, in a triple-zeta basis with diffuse functions (quadruple zeta for CCSD(T)), on ωB97X-D3(BJ) structures, with a shared spin–orbit shift and, unless the value is vertical, zero-point energy. A member may never have been made. Each ion has the lowest form that any start reached. Other isomers weren't searched for, and may lie lower. The check that follows covers only the members that are marked as within it. On 16 measured thresholds of dissociative ionisation (of halomethanes, three hydrides and three carbonyls), ωB97M-V is off by a mean of 0.25 eV (2.1%), which passes the limit of 3% that was set beforehand, as do its trends."], "members": [{"member": "e⁻ + IrCl(CO) → IrCl⁺ + CO + 2 e⁻", "ωB97M-V": 11.4, "PBE0-D3(BJ)": 11.8, "r²SCAN-D4": 12.0, "B2GP-PLYP-D3(BJ)": 11.82, "CCSD(T)": 11.57}, {"member": "e⁻ + IrCl(CO)2 → IrCl(CO)⁺ + CO + 2 e⁻", "ωB97M-V": 11.46, "PBE0-D3(BJ)": 11.89, "r²SCAN-D4": 12.07, "B2GP-PLYP-D3(BJ)": 12.04, "CCSD(T)": 11.76}, {"member": "e⁻ + IrCl(CO)3 → IrCl(CO)2⁺ + CO + 2 e⁻", "ωB97M-V": 10.72, "PBE0-D3(BJ)": 10.97, "r²SCAN-D4": 10.99, "B2GP-PLYP-D3(BJ)": 11.19, "CCSD(T)": 10.93}], "agreement": {"margin": 0.05, "all methods": {"on_each_member's_sign": {"agree": 3, "disagree": 0}, "on_each_pair's_order": {"agree": 3, "disagree": 0}}, "PBE0-D3(BJ) against ωB97M-V": {"on_each_member's_sign": {"agree": 3, "disagree": 0}, "on_each_pair's_order": {"agree": 3, "disagree": 0}, "mean_difference": 0.36, "mean_absolute_difference_as_percent_of_the_mean_size": 3.2, "mean_absolute_difference_in_changes_between_members_as_percent_of_their_mean_size": 24.3}, "r²SCAN-D4 against ωB97M-V": {"on_each_member's_sign": {"agree": 3, "disagree": 0}, "on_each_pair's_order": {"agree": 3, "disagree": 0}, "mean_difference": 0.493, "mean_absolute_difference_as_percent_of_the_mean_size": 4.4, "mean_absolute_difference_in_changes_between_members_as_percent_of_their_mean_size": 45.9}, "B2GP-PLYP-D3(BJ) against ωB97M-V": {"on_each_member's_sign": {"agree": 3, "disagree": 0}, "on_each_pair's_order": {"agree": 3, "disagree": 0}, "mean_difference": 0.49, "mean_absolute_difference_as_percent_of_the_mean_size": 4.4, "mean_absolute_difference_in_changes_between_members_as_percent_of_their_mean_size": 21.6}, "CCSD(T) against ωB97M-V": {"on_each_member's_sign": {"agree": 3, "disagree": 0}, "on_each_pair's_order": {"agree": 3, "disagree": 0}, "mean_difference": 0.227, "mean_absolute_difference_as_percent_of_the_mean_size": 2.0, "mean_absolute_difference_in_changes_between_members_as_percent_of_their_mean_size": 17.6}}}, {"quantity": "the threshold at 0 K of dissociative attachment, with the electron on what remains, in eV", "methods_and_checks": ["A threshold is the least energy that an electron has to bring for the parts at rest, with no barrier or resonance calculated, and a negative one means that the step gives out energy. Single points in PySCF, in a triple-zeta basis with diffuse functions (quadruple zeta for CCSD(T)), on ωB97X-D3(BJ) structures, with a shared spin–orbit shift and, unless the value is vertical, zero-point energy. A member may never have been made. Each ion has the lowest form that any start reached. Other isomers weren't searched for, and may lie lower. Thresholds of attachment aren't checked against measurements."], "members": [{"member": "e⁻ + IrCl(CO) → IrCl⁻ + CO", "note": "The doublet of IrCl⁻ lies too close to its quartet to be sure of its spin.", "ωB97M-V": 0.62, "PBE0-D3(BJ)": 0.99, "r²SCAN-D4": 1.0, "B2GP-PLYP-D3(BJ)": 0.86, "CCSD(T)": 0.55}, {"member": "e⁻ + IrCl(CO)2 → IrCl(CO)⁻ + CO", "ωB97M-V": -0.9, "PBE0-D3(BJ)": -0.48, "r²SCAN-D4": -0.34, "B2GP-PLYP-D3(BJ)": -0.65, "CCSD(T)": -0.82}, {"member": "e⁻ + IrCl(CO)3 → IrCl(CO)2⁻ + CO", "ωB97M-V": -0.56, "PBE0-D3(BJ)": -0.51, "r²SCAN-D4": -0.6, "B2GP-PLYP-D3(BJ)": -0.65, "CCSD(T)": -0.67}], "agreement": {"margin": 0.05, "all methods": {"on_each_member's_sign": {"agree": 3, "disagree": 0}, "on_each_pair's_order": {"agree": 2, "disagree": 1}}, "PBE0-D3(BJ) against ωB97M-V": {"on_each_member's_sign": {"agree": 3, "disagree": 0}, "on_each_pair's_order": {"agree": 2, "disagree": 0, "too_close_to_tell": 1}, "mean_difference": 0.28, "mean_absolute_difference_as_percent_of_the_mean_size": 40.4, "mean_absolute_difference_in_changes_between_members_as_percent_of_their_mean_size": 24.3}, "r²SCAN-D4 against ωB97M-V": {"on_each_member's_sign": {"agree": 3, "disagree": 0}, "on_each_pair's_order": {"agree": 2, "disagree": 1}, "mean_difference": 0.3, "mean_absolute_difference_as_percent_of_the_mean_size": 47.1, "mean_absolute_difference_in_changes_between_members_as_percent_of_their_mean_size": 39.5}, "B2GP-PLYP-D3(BJ) against ωB97M-V": {"on_each_member's_sign": {"agree": 3, "disagree": 0}, "on_each_pair's_order": {"agree": 2, "disagree": 0, "too_close_to_tell": 1}, "mean_difference": 0.133, "mean_absolute_difference_as_percent_of_the_mean_size": 27.9, "mean_absolute_difference_in_changes_between_members_as_percent_of_their_mean_size": 22.4}, "CCSD(T) against ωB97M-V": {"on_each_member's_sign": {"agree": 3, "disagree": 0}, "on_each_pair's_order": {"agree": 3, "disagree": 0}, "mean_difference": -0.0333, "mean_absolute_difference_as_percent_of_the_mean_size": 12.5, "mean_absolute_difference_in_changes_between_members_as_percent_of_their_mean_size": 12.5}}}]}